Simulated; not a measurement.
{"formula": "Cs4HClF2", "space_group": "P2/m", "property": "relaxed structure and formation energy", "method": {"name": "r²SCAN+rVV10", "program": "dft"}, "notes": ["A learned potential took the relaxation's first steps, and DFT finished it. No distortion of lower symmetry was looked for, except any that an order of spins or orbitals brings, so the crystal may be unstable against one.", "The hull is built from a list of measured and predicted phases of these elements, in the same method. Most of those were relaxed by a learned potential and then loosely by DFT, which in a few left the potential's cell as it was.", "A label such as Cs1 counts that element's sites, in the structure's order.", "The formation energy is relative to bcc Cs, H₂ molecules, Cl₂ molecules and F₂ molecules.", "Our list of phases has no other structure of this formula, so none was compared.", "The gap in r²SCAN+rVV10 is typically 20 to 30% too narrow, by our tests."], "structure": {"cell": {"a": 7.669, "b": 4.409, "c": 7.815, "beta": 109.01}, "sites": [["Cs", "2m", 0.2284, 0, 0.7147], ["Cs", "2n", 0.2487, 0.5, 0.2766], ["H", "1a", 0, 0, 0], ["Cl", "1e", 0.5, 0.5, 0], ["F", "1f", 0, 0.5, 0.5], ["F", "1g", 0.5, 0, 0.5]], "relaxed_in": "r²SCAN+rVV10", "before_relaxation": {"source": "a calculated one from the Alexandria database", "space_group": "P2/m", "cell": {"a": 7.879, "b": 4.536, "c": 7.966, "beta": 109.22}, "sites": [["Cs", "2m", 0.2302, 0, 0.7201], ["Cs", "2n", 0.2477, 0.5, 0.2712], ["H", "1a", 0, 0, 0], ["Cl", "1e", 0.5, 0.5, 0], ["F", "1f", 0, 0.5, 0.5], ["F", "1g", 0.5, 0, 0.5]]}}, "values": {"formation_energy_eV_per_atom": -2.083, "energy_above_hull_meV_per_atom": 37, "cohesive_energy_eV_per_atom": 3.15, "band_gap_eV": 3.55, "gap_is_direct": false, "least_direct_gap_eV": 3.66, "density_g_per_cm3": 4.03, "volume_Å3_per_atom": 31.23, "magnetic_order": "none", "dimensions_of_bonding": 3, "is_polar": false, "nearest_neighbours_Å": {"Cs–F": 2.97, "Cs–H": 3.24, "Cs–Cl": 3.33}, "neighbours": {"Cs1": "3 F (2 at 2.97 and 1 at 3.07 Å), 1 H at 3.25 Å and 2 Cl at 3.34 Å [CsF₃HCl₂ octahedron, uneven bonds, angles 83 to 96°]", "Cs2": "3 F (1 at 2.98 and 2 at 3.07 Å), 2 H at 3.24 Å and 1 Cl at 3.33 Å [CsF₃H₂Cl octahedron, uneven bonds, angles 85 to 94°]", "H": "6 Cs (4 at 3.24 and 2 at 3.25 Å)", "Cl": "6 Cs (2 at 3.33 and 4 at 3.34 Å)", "F1": "6 Cs (4 at 2.97 and 2 at 2.98 Å)", "F2": "6 Cs at 3.07 Å"}, "shortest_distances_of_other_pairs_Å": {"Cs–Cs": 3.98}, "lowest_mixture_of_other_formulas": [{"formula": "CsF", "space_group": "Fm-3m", "share_of_atoms": 0.5, "formation_energy_eV_per_atom": -2.919, "structure_is_from": "the Materials Project"}, {"formula": "CsCl", "space_group": "Pm-3m", "share_of_atoms": 0.25, "formation_energy_eV_per_atom": -2.341, "structure_is_from": "the Materials Project"}, {"formula": "CsH", "space_group": "Pm-3m", "share_of_atoms": 0.25, "formation_energy_eV_per_atom": -0.3, "structure_is_from": "the Materials Project"}], "energy_above_that_mixture_meV_per_atom": 37}, "notes_on_the_results": {"notes": ["The CsH in the mixture lies 7 meV per atom below a measured form, which is in space group Fm-3m (COD 9008622).", "No moments survive from a start with parallel spins.", "The band gap is indirect, from the zone-boundary point k = (0.5, 0.5, 0) to Γ. The least direct gap lies at the zone-boundary point k = (0.5, 0.5, −0.5). Here k is in the reciprocal axes of the conventional cell."], "on_the_method": {"known_error": "On compounds with a large volume per atom in our tests, it missed measured formation enthalpies by 0.06 eV per atom and volumes by 1.7% on average. Its competing phases and elements may have used any of our builds. Put on one zero, their energies agreed within 0.13 meV per atom in nine of ten, but about one magnetic run in fifty ended in another state."}}, "run_times": {"relaxation_and_ground_state": ["The learned potential PET-MAD, first guess at the structure, which DFT may not use (8 atoms): 9 s on 4 vCPUs (AMD EPYC).", "r²SCAN+rVV10 single point (8 atoms, 36 k-points, spin-polarised): 15 s on 4 vCPUs (Intel Xeon).", "r²SCAN+rVV10 relaxation (8 atoms, 36 k-points, 5 steps): 11 s on 4 vCPUs (Intel Xeon).", "r²SCAN+rVV10 relaxation (8 atoms, 144 k-points, 2 steps): 10 s on 16 vCPUs (Intel Xeon).", "r²SCAN+rVV10 single point with band energies (8 atoms, 36 k-points, bands at 109 k-points): 12 s on 16 vCPUs (Intel Xeon).", "r²SCAN+rVV10 single point with band energies (8 atoms, 36 k-points, bands at 57 k-points): 13 s on 4 vCPUs (Intel Xeon).", "Together these used 9.1 vCPU-minutes."]}}